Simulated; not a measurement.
{"formula": "Ag2HgGeTeS3", "space_group": "Cm", "property": "Seebeck coefficient against doping and temperature", "of": {"carriers": "holes"}, "method": {"name": "Boltzmann equation at a constant relaxation time, on r²SCAN's bands with spin–orbit coupling and without rVV10", "program": "The DFT code and BoltzTraP2 26.3.1", "known_error": "In our tests on 18 doped crystals with gaps under 1 eV in r²SCAN, it missed 76 measured coefficients by 24 μV/K in the median, and nine in ten by under 100."}, "notes": ["BoltzTraP2 interpolated the bands from 403 k-points that symmetry leaves distinct, and misses further points near the edges by about 1 meV.", "The undoped values hang on the gap, and the coefficient above all on the assumption that electrons and holes have the same relaxation time. At 300 K they hold only for a perfect crystal, since a real one's defects can outnumber so few carriers.", "Each mass is that of one parabolic band with as many holes and the same conductivity or Seebeck coefficient. Those are of the holes alone, and count the undoped crystal's own among them.", "The values without an axis are for grains of all orientations side by side. In so low a symmetry the axes are the conductivity's principal ones, which are found anew at each doping and temperature.", "While one sign of carrier conducts, the coefficient depends on how the relaxation time changes with energy, and not on its length. The second set of values has scattering in proportion to the density of states, which in doped crystals missed measurements by more, nearly always falling short, and sometimes had the wrong sign.", "The highest power factor is sought among the dopings of 10¹⁷ to 10²¹ per cm³ that give the coefficient the carriers' own sign, and leave the Fermi level within 0.5 eV of the gap.", "Doping only moves the Fermi level in the static crystal's bands, which is crude at 10²¹ per cm³. Phonon drag and polarons are left out, and whether the crystal can be so doped or so heated isn't calculated.", "The remaining notes are on the crystal's structure and ground state.", "r²SCAN+rVV10 puts Cu's and Ag's filled d levels too high, so such a compound's gap is typically 0.6 to 1.1 eV too narrow, and can close."], "caution": "Some of these results are doubtful; see the notes after them.", "values": {"net_doping_per_cm3": [1e+18, 1e+19, 1e+20, 1e+21], "seebeck_coefficient_microvolt_per_K": {"300 K": [562, 383, 199, 55], "600 K": [-86, 318, 274, 97], "900 K": [-92, 5, 283, 126]}, "seebeck_coefficient_with_scattering_by_density_of_states_microvolt_per_K": {"300 K": [9, 293, 136, 37], "600 K": [-223, -282, 132, 70], "900 K": [-144, -173, -160, 82]}, "seebeck_coefficient_by_axis_microvolt_per_K": {"best conducting": {"300 K": [574, 386, 202, 57], "600 K": [60, 395, 279, 100], "900 K": [17, 148, 304, 129]}, "second": {"300 K": [538, 373, 189, 47], "600 K": [-180, 207, 260, 86], "900 K": [-166, -115, 239, 114]}, "third": {"300 K": [502, 373, 189, 41], "600 K": [-233, 39, 253, 80], "900 K": [-180, -172, 174, 124]}}, "conductivity_over_relaxation_time_1e18_per_ohm_m_s": {"300 K": [0.036, 0.35, 3.4, 28], "600 K": [0.33, 0.39, 3.1, 26], "900 K": [1.4, 1.2, 2.9, 24]}, "conductivity_over_relaxation_time_by_axis_1e18_per_ohm_m_s": {"best conducting": {"300 K": [0.078, 0.77, 7.6, 66], "600 K": [0.44, 0.81, 7.0, 62], "900 K": [1.8, 1.8, 6.5, 56]}, "second": {"300 K": [0.02, 0.2, 1.9, 14], "600 K": [0.3, 0.24, 1.6, 12], "900 K": [1.3, 0.98, 1.5, 11]}, "third": {"300 K": [0.0084, 0.079, 0.75, 5.2], "600 K": [0.25, 0.13, 0.62, 4.6], "900 K": [1.1, 0.76, 0.64, 4.1]}}, "undoped_seebeck_coefficient_microvolt_per_K": {"300 K": -287, "600 K": -136, "900 K": -100}, "undoped_seebeck_coefficient_with_scattering_by_density_of_states_microvolt_per_K": {"300 K": -428, "600 K": -205, "900 K": -140}, "undoped_seebeck_coefficient_by_axis_microvolt_per_K": {"best conducting": {"300 K": -129, "600 K": -21, "900 K": 3}, "second": {"300 K": -367, "600 K": -204, "900 K": -169}, "third": {"300 K": -431, "600 K": -234, "900 K": -180}}, "undoped_conductivity_over_relaxation_time_1e18_per_ohm_m_s": {"300 K": 0.011, "600 K": 0.38, "900 K": 1.4}, "undoped_conductivity_over_relaxation_time_by_axis_1e18_per_ohm_m_s": {"best conducting": {"300 K": 0.014, "600 K": 0.47, "900 K": 1.8}, "second": {"300 K": 0.011, "600 K": 0.36, "900 K": 1.4}, "third": {"300 K": 0.0091, "600 K": 0.31, "900 K": 1.1}}, "undoped_carriers_of_each_sign_per_cm3": {"300 K": 4.7e+16, "600 K": 1.9e+18, "900 K": 8.3e+18}, "fermi_level_below_the_valence_band_top_eV": {"300 K": [-0.1, -0.04, 0.03, 0.17], "600 K": [-0.22, -0.15, -0.02, 0.16], "900 K": [-0.29, -0.25, -0.1, 0.13]}, "conductivity_mass_in_electron_masses": {"300 K": [0.8, 0.8, 0.82, 0.99], "600 K": [0.9, 0.91, 0.92, 1.1], "900 K": [1.0, 1.0, 1.0, 1.2]}, "seebeck_mass_in_electron_masses": {"300 K": [1.9, 2.0, 2.0, 1.8], "600 K": [2.0, 2.0, 1.9, 1.7], "900 K": [1.8, 1.8, 1.8, 1.6]}, "highest_power_factor_over_relaxation_time_1e10_W_per_m_K2_s": {"300 K": 15, "600 K": 31, "900 K": 42}, "doping_at_that_power_factor_per_cm3": {"300 K": 2e+20, "600 K": 4e+20, "900 K": 5e+20}, "seebeck_coefficient_at_that_power_factor_microvolt_per_K": {"300 K": 140, "600 K": 165, "900 K": 174}, "gap_of_these_bands_eV": 0.26}, "structure": {"cell": {"a": 8.299, "b": 7.956, "c": 7.139, "beta": 124.1}, "sites": [["Ag", "4b", 0, 0.1998, 0], ["Hg", "2a", 0.4423, 0, 0.477], ["Ge", "2a", 0.9406, 0, 0.4612], ["Te", "2a", 0.3139, 0, 0.7557], ["S", "2a", 0.8216, 0, 0.6726], ["S", "4b", 0.3535, 0.2756, 0.2332]], "relaxed_in": "r²SCAN+rVV10", "starting_structure": "a calculated one from the Open Quantum Materials Database"}, "ground_state": {"method": "r²SCAN+rVV10", "program": "dft", "energy_above_hull_meV_per_atom": 41, "magnetic_order": "none"}, "notes_on_the_results": {"notes": ["The undoped crystal's own electrons and holes change the coefficient by 10 μV/K or more up to 10¹⁸ per cm³ at 300 K, up to 10¹⁹ at 600 K and up to 10²⁰ at 900 K, and the second set's often at heavier doping and lower temperature too. Those values, of which some even have their sign reversed, hang on the gap, and on giving electrons and holes the same relaxation time. r²SCAN usually makes a gap too narrow. HSE06 gives these bands a gap of 0.80 eV.", "The bands have a gap of 0.26 eV, against a gap of 0.26 eV without spin–orbit coupling.", "Within 0.3 eV of their top, the valence bands have maxima at a point near k = (0.67, 0, −0.17) (2 valleys, in one spin–orbit branch) and at a point near k = (0.69, 0, −0.18) (2 valleys, in one spin–orbit branch, 0.01 eV lower). Here k is in the reciprocal axes of the conventional cell. Valleys with a barrier of under 15 meV between them count as one. Where the coupling parts the spins, a valley that is named for a point may lie beside it."]}, "run_times": {"this_property": ["r²SCAN single point, 2 runs (8 atoms): 12 s (60 k-points) and 14 s (200 k-points) on 4 vCPUs.", "r²SCAN single point with band energies (8 atoms, 128 k-points, bands at 173 k-points): 14 s on 16 vCPUs (AMD EPYC).", "r²SCAN single point with band energies (8 atoms, 128 k-points, bands at 31 k-points): 16 s on 4 vCPUs (Intel Xeon 6975P-C).", "r²SCAN+SOC single point with band energies, 4 runs (8 atoms, 100 k-points): from 27 s (bands at 42 k-points) to 57 s (bands at 149 k-points) on 16 vCPUs (AMD EPYC), summing to 2.9 min.", "BoltzTraP2, band interpolation and Boltzmann transport (8 atoms, 10 bands, 403 irreducible k-points): 30 s on 4 vCPUs (AMD EPYC).", "BoltzTraP2, band interpolation and search for valleys (8 atoms, 10 bands, 403 irreducible k-points): 21 s on 4 vCPUs (AMD EPYC).", "Together these used 56 vCPU-minutes."]}}